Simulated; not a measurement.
{"formula": "CaZr(AsO4)2", "space_group": "I-4m2", "property": "band gap under pressure", "method": {"name": "r²SCAN, from cells of slightly less and more volume with the shape and atoms relaxed, at 0 K", "program": "dft", "known_error": "In our tests of r²SCAN on nine mostly stiff crystals without moments, the gap's dE/d ln V was on average 1.0 eV from the measured one and its dE/dP 7 meV per GPa, though a soft crystal's error per GPa can be many times that."}, "notes": ["The remaining notes are on the crystal's structure and ground state.", "The gap in r²SCAN is typically 20 to 30% too narrow, by our tests."], "values": {"gap_slope_with_pressure_meV_per_GPa": 42.7, "gap_slope_with_log_volume_eV": -6.13, "least_direct_gap_slope_with_log_volume_eV": -5.55, "hydrostatic_bulk_modulus_GPa": 144}, "structure": {"cell": {"a": 6.945, "c": 6.153}, "sites": [["Ca", "2a", 0, 0, 0], ["Zr", "2c", 0, 0.5, 0.25], ["As", "2b", 0, 0, 0.5], ["As", "2d", 0, 0.5, 0.75], ["O", "8i", 0.1916, 0, 0.6693], ["O", "8i", 0.3234, 0, 0.0622]], "relaxed_in": "r²SCAN", "starting_structure": "a calculated one, made by putting other elements into a structure from the Materials Project or the Crystallography Open Database and relaxing it with the learned potential PET-OMat"}, "ground_state": {"method": "r²SCAN", "program": "dft", "energy_above_hull_meV_per_atom": 9, "band_gap_eV": 4.49, "magnetic_order": "none"}, "notes_on_the_results": {"notes": ["With 2% less and more volume (steps of 0.02 in ln V), and the shape and atoms relaxed, the pressure changes by +3.04 and −2.71 GPa, which is a bulk modulus of 144 GPa. Each 1% of volume changes a by 0.42% and c by 0.16%.", "The r²SCAN gap changes by +125 meV when squeezed and by −120 meV when stretched, so dE/d ln V is −6.13 eV and dE/dP is 42.7 meV per GPa.", "The least direct gap changes by +113 meV when squeezed and by −109 meV when stretched, so its dE/d ln V is −5.55 eV and its dE/dP is 38.6 meV per GPa."]}, "run_times": {"this_property": ["r²SCAN relaxation in a fixed cell, 5 runs (12 atoms, 256 k-points): from 7 s (1 step) to 16 s (4 steps) on 16 vCPUs (AMD EPYC), summing to 50 s.", "r²SCAN single point with band energies, 3 runs (12 atoms, 4×4×4 k-mesh, bands at 41 k-points): 11 to 12 s each on 4 vCPUs (AMD EPYC), summing to 35 s.", "Together these used 16 vCPU-minutes."]}}